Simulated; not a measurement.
{"formula": "Gd2Ti2O7", "space_group": "C2/m", "property": "surface energy and band edges", "of": {"face": "(0 1 0)", "termination": "Gd, with 2 O at 0.30 Å beneath it as cut"}, "method": {"name": "r²SCAN on a slab, with HSE06 for the band edges that are marked so", "program": "dft", "known_error": "Magnets with a gap are untested, and on ten faces of other crystals ionisation energies were on average 0.8 eV too low in r²SCAN and 0.4 eV off in HSE06, and up to 1.7 and 1.1 too low."}, "notes": ["The slab was started in the crystal's magnetic order, and no other was tried at the face.", "The band edges are the crystal's own, and leave out the face's states in the gap.", "The moments are sizes, for each element's outermost atoms, however deep those lie. Each is within a sphere whose radius is about 0.4 of its atom's shortest bond, so a change in that bond at the face changes the value by that alone.", "The cut breaks 11.3 Gd–O (2.26 Å) bonds per nm², for the two new faces together.", "The slab's atoms weren't shaken in DFT, so any distortion that orders the orbitals at the face may have been missed. In our tests with a U on six faces whose ions have a choice of orbitals, shaking lowered two surface energies, by 12 and 23%.", "The slab is bare and stoichiometric. A learned potential (PET-OMat, with Tb for Gd) chose its cut and starting positions, from which r²SCAN relaxed it, with its middle held. A reconstruction may have been missed.", "The remaining notes are on the crystal's structure and ground state.", "In a wide-gap oxide of Ti, V, Nb, Ta, Mo or W, the gap in r²SCAN is typically 0 to 15% below the measured edge of absorption, by our tests.", "r²SCAN can choose the wrong magnetic order, or give one to a crystal that really has none."], "values": {"surface_energy_J_per_m2": 1.23, "ionisation_energy_eV": 5.68, "electron_affinity_eV": 1.35, "ionisation_energy_hse06_eV": 6.42, "electron_affinity_hse06_eV": 0.78, "gap_at_face_eV": 4.07, "filled_surface_states_above_valence_top_eV": 0.27, "tensile_surface_stress_averaged_over_directions_N_per_m": -0.1, "outer_atoms_move_out_from_slab_middle_A": {"Gd": -0.23}, "moment_within_spheres_of_topmost_atoms_μB": {"Gd": 6.79}, "their_moment_within_spheres_in_the_crystal_μB": {"Gd": 6.85}}, "structure": {"cell": {"a": 6.938, "b": 9.421, "c": 5.216, "beta": 101.39}, "sites": [["Gd", "4g", 0, 0.3078, 0], ["Ti", "4i", 0.2406, 0, 0.4067], ["O", "2c", 0, 0, 0.5], ["O", "4i", 0.4159, 0, 0.7219], ["O", "8j", 0.2366, 0.1607, 0.2117]], "relaxed_in": "r²SCAN", "starting_structure": "a calculated one from the Alexandria database", "slab": {"atoms": 55, "thickness_A": 23.6, "surface_cell": {"a": 5.22, "b": 6.94, "gamma": 78.6}}}, "ground_state": {"method": "r²SCAN", "program": "dft", "energy_above_hull_meV_per_atom": 44, "magnetic_order": "antiferromagnetic"}, "notes_on_the_results": {"notes": ["The remaining notes are on the crystal's structure and ground state.", "The crystal lies 44 meV per atom above another structure of this formula, one from the Materials Project in space group Fd-3m."]}, "run_times": {"this_property": ["The learned potential PET-OMat, first guess at the structure, which DFT may not use (11 atoms): 11 s on 4 vCPUs (AMD EPYC).", "The learned potential PET-OMat, screening and relaxations of candidate slabs, 4 runs (at most 96 atoms): from 53 s (1 face) to 9.5 min (14 faces) on 16 vCPUs (AMD EPYC), summing to 13 min.", "r²SCAN relaxation in a fixed cell, 6 runs (spin-polarised, cell with vacuum): from 33 s (22 atoms, 12 k-points, 7 steps) to 73 s (55 atoms, 6 k-points, 9 steps) on 16 vCPUs (AMD EPYC), summing to 5.2 min.", "r²SCAN single point, 8 runs (spin-polarised, cell with vacuum): from 13 s (22 atoms, 9 k-points) to 67 s (55 atoms, 12 k-points) on 16 vCPUs (AMD EPYC), summing to 4.8 min.", "r²SCAN single point, 4 runs (spin-polarised): from 24 s (11 atoms, 72 k-points) to 43 s (33 atoms, 6 k-points, cell with vacuum) on 4 vCPUs (AMD EPYC), summing to 2.1 min.", "r²SCAN single point with band energies, 3 runs (spin-polarised, cell with vacuum): from 1.7 min (33 atoms, 16 k-points, bands at 38 k-points) to 2.8 min (55 atoms, 12 k-points, bands at 29 k-points) on 16 vCPUs (AMD EPYC), summing to 6.3 min.", "r²SCAN single point with band energies, 2 runs (11 atoms, bands at 1 k-point, spin-polarised): 13 s (36 k-points) and 14 s (48 k-points) on 4 vCPUs (AMD EPYC).", "HSE06 single point with band energies (11 atoms, 36 k-points, bands at 8 k-points, spin-polarised): 31 s on 16 vCPUs (AMD EPYC).", "HSE06 single point, 3 runs (spin-polarised, cell with vacuum): from 67 s (22 atoms, 9 k-points) to 2.2 min (33 atoms, 6 k-points) on 16 vCPUs (AMD EPYC), summing to 4.7 min.", "Together these used 9.3 vCPU-hours.", "These runs were for 3 cuts of its faces together."]}}